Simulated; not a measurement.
{"formula": "CuInSnS4", "space_group": "Imma", "property": "spin–orbit splittings at the band edges", "method": {"name": "r²SCAN with spin–orbit coupling", "program": "dft", "known_error": "In our tests on 11 semiconductors with no atom heavier than tellurium, r²SCAN's split-off energies were typically 5% under the measured ones (in Carrier and Wei, arXiv:cond-mat/0403409), while its gaps are usually too narrow, and its spin splittings have had only one test against measurement (Sakano et al., arXiv:1205.3005)."}, "notes": ["The bands, and so the gap, were made self-consistent with spin–orbit coupling, with no atom moved.", "The crystal has an inversion, which with time reversal keeps every level twofold, so no band's spins are split.", "Coordinates of k are in the reciprocal axes of the conventional cell.", "The remaining notes are on the crystal's structure and ground state.", "r²SCAN puts Cu's and Ag's filled d levels too high, so such a compound's gap is typically 0.6 to 1.1 eV too narrow, and can close."], "structure": {"cell": {"a": 7.462, "b": 7.426, "c": 10.51}, "sites": [["Cu", "4e", 0, 0.25, 0.6164], ["In", "4a", 0, 0, 0], ["Sn", "4c", 0.25, 0.25, 0.25], ["S", "8h", 0, 0.0054, 0.2512], ["S", "8i", 0.2446, 0.25, 0.0065]], "relaxed_in": "r²SCAN", "starting_structure": "a calculated one from the Materials Project"}, "values": {"r²SCAN_gap_without_the_coupling_eV": 0.7, "r²SCAN_gap_with_the_coupling_eV": 0.69, "valence_top_at": "near k = (0.47, 0, 0)", "conduction_bottom_at": "Γ", "valence_spin_splitting_meV": 0, "valence_spin_splitting_coefficient_α_eV_Å": 0, "conduction_spin_splitting_meV": 0, "conduction_spin_splitting_coefficient_α_eV_Å": 0}, "measured": ["Measured on InCuSnS4 (alloy, Fd-3m): band gap 1.52 eV (UV-vis-NIR spectroscopy)."], "ground_state": {"method": "r²SCAN", "program": "dft", "energy_above_hull_meV_per_atom": 0, "magnetic_order": "none"}, "notes_on_the_results": {"notes": ["Without the coupling, neither edge is a threefold level that lies clear of the other bands, so no split-off energy is given."]}, "run_times": {"this_property": ["r²SCAN+SOC single point with band energies (14 atoms, 72 k-points, with a search for the band edges over many further k-points): 19 s on 16 vCPUs (AMD EPYC)."]}}